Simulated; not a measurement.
{"formula": "K2NaYCl6", "space_group": "P2_1/c", "property": "band gap", "method": {"name": "HSE06, without phonons or spin–orbit coupling, but for the values that name the coupling", "program": "dft"}, "notes": ["Coordinates of k are in the reciprocal axes of the conventional cell."], "caution": "The crystal's structure or ground state is in some doubt; see the notes after the results.", "values": {"band_gap_eV": 6.86, "gap_type": "direct", "valence_top_at": "zone-boundary point k = (0.5, 0, 0)", "conduction_bottom_at": "zone-boundary point k = (0.5, 0, 0)", "least_direct_gap_eV": 6.86, "band_gap_with_spin_orbit_eV": 6.84}, "structure": {"cell": {"a": 7.093, "b": 7.534, "c": 12.394, "beta": 124.11}, "sites": [["K", "4e", 0.2224, 0.0764, 0.7487], ["Na", "2a", 0, 0, 0], ["Y", "2d", 0.5, 0, 0.5], ["Cl", "4e", 0.147, 0.1896, 0.4497], ["Cl", "4e", 0.2637, 0.7049, 0.4479], ["Cl", "4e", 0.3572, 0.0272, 0.2542]], "relaxed_in": "r²SCAN+rVV10", "starting_structure": "a calculated one from the Alexandria database"}, "ground_state": {"method": "r²SCAN+rVV10", "program": "dft", "energy_above_hull_meV_per_atom": 12, "band_gap_eV": 5.91, "magnetic_order": "none"}, "notes_on_the_results": {"notes": ["The gap with spin–orbit coupling is HSE06's, less the 0.02 eV that the coupling takes from the gap in r²SCAN on this structure.", "The remaining notes are on the crystal's structure and ground state.", "Learned potentials relaxed some other structures of this formula and put them higher, and DFT didn't calculate them, so one may still be lower."], "on_the_method": {"known_error": "In our tests on 19 halides to which it gave over 6 eV, HSE06 was 2 eV narrower than the measured gap on average."}}, "run_times": {"this_property": ["HSE06 single point with band energies (20 atoms, 12 k-points, bands at 7 k-points): 55 s on 16 vCPUs (Intel Xeon).", "r²SCAN single point (20 atoms, 24 k-points): 23 s on 4 vCPUs (Intel Xeon).", "r²SCAN single point (20 atoms, 72 k-points): 24 s on 16 vCPUs (Intel Xeon).", "r²SCAN single point with band energies, 2 runs (20 atoms, 24 k-points): 8 s (bands at 36 k-points) and 30 s (bands at 54 k-points) on 16 vCPUs.", "r²SCAN+SOC single point with band energies (20 atoms, 24 k-points, with a search for the band edges over many further k-points): 17 s on 16 vCPUs (AMD EPYC).", "Together these used 37 vCPU-minutes.", "Of these, the runs added for a study of the band edges with spin–orbit coupling (methods run: r²SCAN, r²SCAN+SOC) used 23 vCPU-minutes.", "A calculation may also rest on runs that weren't added for it."]}}